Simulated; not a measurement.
{"formula": "K2TiSi3O9·H2O", "space_group": "P2_12_12_1", "property": "orbital make-up of the electronic states", "method": {"name": "r²SCAN, with Löwdin's projections of the states", "program": "our DFT code", "known_error": "In our tests on 61 crystals, our DFT code and VASP agreed within 0.05 eV on a centre and 1 point on a share nine times in ten, but another choice of orbitals often changes a share by 10 to 60% of itself, and typically moves a centre by 0.1 eV, or by 0.3 for an early metal's d and 0.7 for a metal's p."}, "notes": ["Our DFT code projects the states on free atoms' orbitals, made orthogonal by Löwdin's method, and our own script averages over energy, so counts and shares are approximate.", "A shell's centre is the mean energy of the middle 80% of its filled states, over all its element's atoms, and its marks are the means around their 10% and 90% points. Its count includes its share of the bonds, so a formally empty shell has one too.", "What a shell has below the lowest energy that is counted, as in the 2s bands of N, O and F, is left out, so its count can be short.", "Energies are from the valence-band top, and states are counted down to −12 eV, or −17 for K 3p. A shell may have gaps between its marks, so its centre is a mean and needn't be a level. Weight in a distant band can pull a mark far out, and the centre too.", "The shares of the highest filled and the lowest empty state are means over any states that are degenerate with them. Those within 0.3 eV can differ, since a flatter band nearby can outweigh that state.", "The rest of the states lies in shells that aren't named, such as most elements' outer s, or in no orbital, as between the atoms. Most metals' empty p shells aren't projected on, so their neighbours' counts and shares take in part of that weight.", "The remaining notes are on the crystal's structure and ground state.", "In a wide-gap oxide of Ti, V, Nb, Ta, Mo or W, the gap in r²SCAN is typically 0 to 15% below the measured edge of absorption, by our tests."], "structure": {"cell": {"a": 7.14, "b": 9.902, "c": 12.958}, "sites": [["K", "4a", 0.1397, 0.2103, 0.3669], ["K", "4a", 0.2032, 0.066, 0.0784], ["Ti", "4a", 0.2393, 0.5452, 0.2897], ["H", "4a", 0.0314, 0.1527, 0.6195], ["H", "4a", 0.1677, 0.2711, 0.5966], ["Si", "4a", 0.0035, 0.1812, 0.827], ["Si", "4a", 0.0848, 0.859, 0.3329], ["Si", "4a", 0.2298, 0.4632, 0.0468], ["O", "4a", 0.0072, 0.4419, 0.261], ["O", "4a", 0.0157, 0.4036, 0.058], ["O", "4a", 0.0494, 0.3388, 0.8108], ["O", "4a", 0.0727, 0.699, 0.3128], ["O", "4a", 0.1053, 0.6175, 0.7703], ["O", "4a", 0.1256, 0.183, 0.5695], ["O", "4a", 0.1292, 0.6649, 0.5708], ["O", "4a", 0.1963, 0.096, 0.8508], ["O", "4a", 0.2255, 0.4841, 0.4328], ["O", "4a", 0.245, 0.4245, 0.6368]], "relaxed_in": "r²SCAN", "starting_structure": "a measured one from the Crystallography Open Database"}, "values": {"filled_shells": {"K 3p": {"electrons_per_atom": 6.0, "centre_eV": -10.97, "lower_mark_eV": -11.1, "upper_mark_eV": -10.9}, "Ti 3d": {"electrons_per_atom": 1.9, "centre_eV": -2.96, "lower_mark_eV": -4.9, "upper_mark_eV": -1.1}, "H 1s": {"electrons_per_atom": 0.4, "centre_eV": -6.01, "lower_mark_eV": -6.6, "upper_mark_eV": -3.4}, "Si 3p": {"electrons_per_atom": 0.9, "centre_eV": -4.07, "lower_mark_eV": -6.3, "upper_mark_eV": -1.5}, "O 2p": {"electrons_per_atom": 5.1, "centre_eV": -2.32, "lower_mark_eV": -5.6, "upper_mark_eV": -0.4}}, "shares_within_0.3_eV_of_the_valence_band_top_percent": {"O 2p": 97, "Si 3p": 1, "Ti 3d": 1, "the rest": 2}, "shares_within_0.3_eV_of_the_conduction_band_bottom_percent": {"Ti 3d": 81, "O 2p": 13, "Si 3p": 2, "the rest": 3}, "shares_of_the_highest_filled_state_percent": {"O 2p": 97, "Ti 3d": 1, "Si 3p": 1, "the rest": 1}, "shares_of_the_lowest_empty_state_percent": {"Ti 3d": 83, "O 2p": 10, "Si 3p": 4, "the rest": 3}}, "ground_state": {"method": "r²SCAN", "program": "our DFT code", "energy_above_hull_meV_per_atom": 0, "magnetic_order": "none"}, "notes_on_the_results": {"notes": ["The highest energy at which K 3p holds most of the states is −10.81 eV, and the next band begins 2.85 eV above that."]}, "run_times": {"this_property": ["Our DFT code, r²SCAN single point with density of states (72 atoms, 36 k-points, 240-point k-mesh for the density of states): 7.6 min on 16 vCPUs (AMD EPYC)."]}}